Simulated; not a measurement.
{"formula": "SrPd2Zn5", "space_group": "Immm", "property": "Bader charges", "method": {"name": "r²SCAN, with Bader's analysis of the density", "program": "our DFT code", "known_error": "In our tests on over 100 crystals, our DFT code's and VASP's mean charges of an element differed by 0.01 e in the median, and by about 0.3 e at most, in perchlorates, where our DFT code's match a calculation with all the electrons."}, "notes": ["A Bader charge is not an oxidation state: in a salt it's usually smaller, and in an alloy it also counts how the atoms share the space.", "Our own script averages the atoms' charges, and gives any maximum of the density on a bond between two like atoms of a non-metal or metalloid to those atoms.", "Electrons between the atoms, as in an electride, count as an atom's unless the density has a maximum there."], "values": {"mean_charges_e": {"Sr": 1.4, "Pd": -0.93, "Zn": 0.09}, "mean_basin_volumes_Å3": {"Sr": 19.2, "Pd": 22.1, "Zn": 16.7}}, "structure": {"cell": {"a": 4.071, "b": 7.297, "c": 9.899}, "sites": [["Sr", "2a", 0, 0, 0], ["Pd", "4j", 0.5, 0, 0.2521], ["Zn", "2d", 0.5, 0, 0.5], ["Zn", "8l", 0, 0.1822, 0.3512]], "relaxed_in": "r²SCAN", "starting_structure": "a calculated one from the Alexandria database"}, "ground_state": {"method": "r²SCAN", "program": "our DFT code", "energy_above_hull_meV_per_atom": 84, "magnetic_order": "none"}, "run_times": {"this_property": ["Our DFT code, r²SCAN single point with Bader charges (8 atoms, 576 k-points): 27 s on 4 vCPUs (AMD EPYC)."]}}